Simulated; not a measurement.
{"formula": "ScMg3", "space_group": "P4/mmm", "property": "orbital make-up of the electronic states", "method": {"name": "r²SCAN, with Löwdin's projections of the states", "program": "our DFT code", "known_error": "In our tests on 61 crystals, our DFT code and VASP agreed within 0.05 eV on a centre and 1 point on a share nine times in ten, but another choice of orbitals often changes a share by 10 to 60% of itself, and typically moves a centre by 0.1 eV, or by 0.3 for an early metal's d and 0.7 for a metal's p."}, "notes": ["Our DFT code projects the states on free atoms' orbitals, made orthogonal by Löwdin's method, and our own script averages over energy, so counts and shares are approximate.", "A shell's centre is the mean energy of the middle 80% of its filled states, over all its element's atoms, and its marks are the means around their 10% and 90% points. Its count includes its share of the bonds, so a formally empty shell has one too.", "Energies are from the Fermi level, and states are counted down to −17 eV. A shell may have gaps between its marks, so its centre is a mean and needn't be a level. Weight in a distant band can pull a mark far out, and the centre too.", "Densities of states are of both spins, and are converged to about 5%, except beside narrow peaks and in dips. Those at the Fermi level are averaged over about 0.1 eV, so beside a steep edge they take in its tail.", "The rest of the states lies in shells that aren't named, such as most elements' outer s, or in no orbital, as between the atoms. Most metals' empty p shells aren't projected on, so their neighbours' counts and shares take in part of that weight.", "The d shell of Sc is wide enough to take in part of the neighbours' states, so its weight in the filled states and at the Fermi level can be too high."], "values": {"filled_shells": {"Sc 3d": {"electrons_per_atom": 2.3, "centre_eV": -0.83, "lower_mark_eV": -2.6, "upper_mark_eV": -0.1}}, "states_at_the_fermi_level_per_eV_per_atom": 0.71, "mean_states_per_eV_per_atom_in_ranges_from_the_fermi_level": {"−1.5 to 0 eV": 0.65, "−0.3 to 0 eV": 0.88, "0 to 0.3 eV": 0.56, "0 to 1.5 eV": 0.62}, "shares_at_the_fermi_level_percent": {"Sc 3d": 63, "the rest": 37}, "states_at_the_fermi_level_per_eV_per_atom_of_its_element": {"Sc 3d": 1.79}}, "structure": {"cell": {"a": 4.854, "c": 3.873}, "sites": [["Sc", "1a", 0, 0, 0], ["Mg", "1c", 0.5, 0.5, 0], ["Mg", "2e", 0, 0.5, 0.5]], "relaxed_in": "r²SCAN", "starting_structure": "a calculated one from the Alexandria database"}, "ground_state": {"method": "r²SCAN", "program": "our DFT code", "energy_above_hull_meV_per_atom": 0, "magnetic_order": "none"}, "notes_on_the_results": {"notes": ["Within 1.5 eV of the Fermi level the density of states, per eV and atom and averaged over about 0.1 eV, is highest (1.18) at the upper end of that range. Within 1.5 eV of the Fermi level it is lowest (0.42) at −1.45 eV."]}, "run_times": {"this_property": ["Our DFT code, r²SCAN single point with density of states (4 atoms, 576 k-points, 3,332-point k-mesh for the density of states): 34 s on 4 vCPUs (Intel Xeon)."]}}